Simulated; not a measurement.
{"formula": "AgMg2GaTe4", "space_group": "I-42m", "property": "point defect", "of": {"defect": "Gd on Ag's site"}, "method": {"name": "r²SCAN+rVV10 supercell at one k-point, searched from several starting structures in PBEsol, corrected for its size, and set against HSE06's band edges, with the 4f electrons of Gd held in the core, as many as Gd³⁺ has", "program": "VASP 6.6.1, with our DFT code for the band edges and the permittivity, and pydefect 0.10.1 for the correction", "known_error": "This sort of defect wasn't checked systematically, but donors' levels deeper than 0.1 eV were 0.4 eV from measured ones on average, and anion vacancies' 0.6 eV; any level at which the 4f shell of Gd gains or loses an electron is missing, and so is any charge that needs one; formation energies were 0.5 eV off for Schottky and Frenkel pairs, nearly all in halides, and a like calculation of neutral oxygen vacancies was 0.8 eV off."}, "notes": ["Charges from +2 to −2 were calculated, in a supercell of 48 atoms whose images lie 11.9 Å apart. There, at one mean-value k-point, away from Γ, VASP relaxed 19 defect structures with PBEsol, and then, with r²SCAN+rVV10, the best at each charge that the defect held. A relaxation stops, often at its first step in the second functional, once it is predicted to gain under 4 meV more in the first or 8 meV in the second, and that gain is counted. One that runs out of steps may have up to 50 meV left. The size correction (after Kumagai and Oba) uses a static permittivity of 8.9.", "Only the nearest neighbours are listed, so longer bonds may be left out.", "The remaining notes are on the crystal's structure and ground state.", "r²SCAN+rVV10 puts Cu's and Ag's filled d levels too high, so such a compound's gap is typically 0.6 to 1.1 eV too narrow, and can close.", "With spin–orbit coupling a gap in r²SCAN+rVV10 is usually too narrow, so it needn't be nearer the real one than the gap without."], "caution": "Some of these results are doubtful; see the notes after them.", "structure": {"cell": {"a": 6.403, "c": 12.398}, "sites": [["Ag", "2a", 0, 0, 0], ["Mg", "4d", 0, 0.5, 0.25], ["Ga", "2b", 0, 0, 0.5], ["Te", "8i", 0.2383, 0.2383, 0.3792]], "relaxed_in": "r²SCAN+rVV10", "starting_structure": "a calculated one from the Alexandria database"}, "values": {"stable_charges": null, "transition_levels": null, "formation_energy_with_fermi_level_at_valence_band_top_eV": null, "formation_energy_with_fermi_level_in_mid_gap_eV": null}, "ground_state": {"method": "r²SCAN+rVV10", "program": "our DFT code", "energy_above_hull_meV_per_atom": 15, "magnetic_order": "none"}, "notes_on_the_results": {"notes": ["The band edges are HSE06's, by our DFT code, 2.2 eV apart. Aligned by the mean electrostatic potential, HSE06's valence-band top lies 0.29 eV below r²SCAN+rVV10's, and its conduction-band bottom 0.16 eV above r²SCAN+rVV10's, whose gap is 1.73 eV with the supercell's settings. These values leave out spin–orbit coupling, which narrows the ground state's gap by 0.20 eV. Unless it is said below, a deep level stays put while those edges move, so its depth changes by that edge's shift.", "The defect's levels aren't settled, since at a charge of −1 and −2 the whole cell rearranged. Started from the same rearrangement, the perfect supercell gains nothing that matters in PBEsol, so the rearrangement is the defect's own, and reaches too far for this cell.", "The study goes on without counting those runs of the defect, so none of the numbers below is settled. That leaves no calculated state at a charge of −2, though one there may be stable. It may lie far lower, so any formation energy below may be far too high, and any charge beyond those that were calculated is a guess. As the Fermi level rises through the gap, the defect's charge goes from +2 to +1, then 0. (+2/+1) lies 1.33 eV above the valence-band top and 0.85 eV below the conduction-band bottom. (+1/0) lies 1.84 eV above the valence-band top and 0.34 eV below the conduction-band bottom. But one of the defect's orbitals is on the border between those that move with their band edge and those that don't, which leaves its donor level (between 0.02 and 0.34 eV below the conduction-band bottom) unsettled.", "At a charge of +2, it has 4 Te at 2.96 Å, where Ag had 4 Te at 2.80 Å. At a charge of +1, with one unpaired electron and 52% of the atoms' spin on one Gd, it has 4 Te at 2.95 Å, where Ag had 4 Te at 2.80 Å. At a charge of 0, it has 4 Te at 2.89 to 2.96 Å, where Ag had 4 Te at 2.80 Å, and lies 0.6 Å off the site.", "Formation energy, not settled: 2.25 eV with the Fermi level in mid-gap (0.07 eV at the valence-band top and 3.24 eV at the conduction-band bottom), under the conditions of growth that favour the defect most, with chemical potentials, counted from the elements at 0 K, of −3.56 eV for Gd and 0.00 eV for Ag, in equilibrium with elemental Ag, solid AgGaTe₂ from the Materials Project, solid GaTe from the Materials Project and solid Gd₂Te₃ from the Materials Project. These energies put the crystal 15 meV per atom above its competing phases of other formulas, which is within the functional's error, so it is taken as level with them, which narrows the chemical potentials' range or fixes them.", "At a charge of +1 the defect can capture a hole from the valence-band top, which frees 1.33 eV. Its luminescence isn't settled, since its levels aren't, so these numbers are only for information. The atoms then move, by 2.7 amu^½ Å in mass-weighted distance, and give 0.13 eV to phonons, so the emission peaks at 1.20 eV. Of that relaxation, 0.06 eV is the correction for the cell's size, mostly for the ions' polarisation beyond it. The motion and its forces are only those within the cell. They relax too little within the cell for the phonons' energy to be told from noise, but by a classical estimate the band is 0.19 eV wide at half its height at 300 K. As it came, that energy is 21 meV, for a Huang–Rhys factor of 6.2, which is only for information. The two states' parabolas cross 2.7 eV up, which is the classical barrier to capture without light. Any error in HSE06's gap passes into these energies.", "At a charge of −1 and −2 at least one starting structure didn't settle, or rearranged the whole cell, and is left out. The 4f electrons of Gd are held in the core, so any band edge, level or trapping that they would bring is left out.", "These further numbers aren't settled. States at a charge of −1 and −2 aren't counted, since the whole cell rearranged. If they are counted, then by r²SCAN+rVV10's own states, at +2, +1, 0, −1 and −2, (+1/−2) lies 0.35 eV below the conduction-band bottom, and the uncounted state at a charge of −1 misses being stable by 0.02 eV."]}, "run_times": {"this_property": ["Our DFT code, r²SCAN single point, 2 runs (8 atoms): 10 s (36 k-points) and 12 s (147 k-points) on 4 vCPUs (AMD EPYC).", "Our DFT code, r²SCAN single point with band energies, 3 runs (8 atoms): from 8 s (36 k-points, bands at 3 k-points) to 14 s (36 k-points, bands at 39 k-points) on 4 vCPUs (AMD EPYC), summing to 35 s.", "Our DFT code, HSE06 single point with band energies (8 atoms, 75 k-points, bands at 2 k-points): 93 s on 16 vCPUs (AMD EPYC).", "Our DFT code, r²SCAN DFPT Γ-point phonons, permittivity and Born charges with their ground state (8 atoms, 75 k-points, 7×7×7 k-mesh for the density and further k-points of its own for the field's response): 78 s on 16 vCPUs (AMD EPYC).", "pydefect, finite-size charge corrections, 20 runs: 2 to 4 s each on 4 vCPUs, summing to 49 s.", "Its runs, timed or not, include those on the perfect crystal, and any on an element, but not those behind its hull of competing phases."]}}